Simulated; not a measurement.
{"material": "amorphous Ge₄₇Sb₁₉Se₃₄", "nominal_atomic_percent": {"Ge": 47.0, "Sb": 19.0, "Se": 34.0}, "how_its_cells_were_made": "A learned potential (a NEP) cooled 6 melts of about 100 atoms (starting temperature 1200 K) at 0.7 K/ps, under 0.3 GPa, and another, PET-MAD, annealed them. VASP, in r²SCAN+rVV10 without spin, then relaxed each glass's atoms and volume at 0 K. The melts were cooled under a load, which was chosen to bring six trial glasses near their measured densities. So fast a quench leaves more disorder than a real glass has, and the composition may really crystallise or unmix.", "cell": "Number 3 of 6. One cell's values scatter about the glass's.", "atoms_in_the_cell": {"Ge": 46, "Sb": 18, "Se": 33}, "structure": {"method": "A learned potential's quench, last relaxed in r²SCAN+rVV10 by our DFT code.", "cubic_cell_side_angstrom": 13.83, "positions_angstrom": {"Ge": [[9.12, 5.9, 4.93], [1.01, 1.82, 5.28], [6.66, 11.9, 3.61], [12.21, 13.07, 0.6], [12.43, 13.71, 12.0], [0.66, 13.81, 6.93], [0.89, 5.63, 13.52], [1.87, 12.34, 12.12], [12.45, 0.57, 8.26], [6.25, 2.0, 9.38], [1.07, 2.74, 9.39], [3.68, 4.08, 6.98], [2.0, 4.91, 10.16], [11.73, 6.89, 9.51], [5.68, 8.65, 5.52], [8.71, 5.89, 8.75], [6.7, 6.34, 5.48], [1.67, 8.63, 12.17], [10.6, 6.33, 7.24], [12.77, 1.65, 3.98], [8.9, 11.37, 13.73], [6.88, 5.17, 11.99], [1.31, 3.56, 7.04], [8.47, 8.5, 11.79], [2.68, 12.59, 0.59], [6.57, 11.33, 12.93], [0.11, 10.46, 9.31], [12.32, 2.8, 9.47], [6.41, 12.31, 10.67], [2.36, 0.77, 8.59], [9.45, 11.58, 8.55], [3.34, 12.89, 10.14], [12.45, 11.27, 4.38], [9.04, 11.34, 3.49], [4.7, 4.88, 4.84], [10.89, 5.5, 11.67], [3.34, 6.3, 3.23], [2.62, 8.37, 4.57], [4.98, 11.84, 0.89], [13.74, 7.79, 2.1], [11.56, 3.59, 13.47], [1.59, 10.97, 2.08], [8.66, 4.91, 1.44], [5.07, 3.62, 1.24], [0.3, 6.38, 9.2], [2.23, 1.01, 1.51]], "Sb": [[11.44, 3.81, 6.91], [4.28, 5.74, 8.99], [13.37, 1.57, 1.4], [0.47, 11.27, 6.3], [11.87, 4.15, 3.99], [3.04, 11.0, 4.37], [8.84, 2.41, 6.78], [11.38, 8.97, 5.39], [5.23, 9.83, 2.72], [4.86, 6.3, 1.01], [10.88, 13.41, 4.11], [5.54, 2.62, 3.71], [7.11, 10.53, 7.05], [10.26, 13.71, 6.85], [9.1, 3.32, 3.96], [10.71, 7.19, 3.17], [12.8, 10.67, 1.76], [3.21, 0.9, 4.0]], "Se": [[1.56, 8.39, 9.45], [2.87, 5.83, 12.26], [9.08, 9.76, 1.65], [11.9, 12.63, 9.87], [0.01, 3.73, 12.55], [6.33, 8.99, 12.72], [5.09, 0.46, 11.21], [11.76, 9.27, 9.22], [1.18, 5.41, 2.18], [3.4, 2.47, 13.82], [8.87, 4.29, 10.59], [8.74, 9.49, 5.11], [9.97, 10.38, 11.81], [4.46, 1.73, 7.52], [7.08, 6.58, 2.3], [11.1, 1.88, 11.67], [3.67, 8.0, 6.75], [13.35, 7.44, 12.83], [2.17, 8.79, 1.26], [9.79, 13.45, 0.66], [6.14, 13.63, 2.03], [0.84, 0.63, 11.76], [7.68, 7.91, 9.62], [8.17, 13.41, 9.58], [0.12, 10.72, 12.05], [4.8, 11.17, 9.26], [0.26, 8.01, 4.55], [6.93, 4.91, 7.48], [5.11, 3.82, 10.7], [9.54, 6.9, 13.2], [6.34, 12.71, 5.84], [0.43, 5.77, 6.84], [7.22, 3.34, 13.81]]}}, "density": {"method": "The volume that VASP's r²SCAN+rVV10 gave after the learned potential's quench.", "known_error": "It was about 4% under the measured density in 32 chalcogenide glasses and films.", "g_per_cm3": 5.11}, "thermal_conductivity": {"method": "Calculated by the harmonic theory of Allen and Feldman, in r²SCAN+rVV10 without spin, by our plane-wave PAW DFT code. That relaxed the cell's atoms again at its volume, to 0.003 eV/Å, and found its force constants by perturbation theory, at 300 eV and Γ. They were interpolated to 4×4×4 wavevectors. The long-ranged forces of the Born charges are left out in this cell, where the filled and empty levels at that k-point, which may be a defect's, lie within 0.5 eV, and the levels there are smeared by 0.05 eV. A mode's diffusivity sums its couplings to the others by the heat flux, and we gave that sum's delta function a Gaussian's standard deviation of 0.43 meV, which is four spacings of the lower half of the modes. The modes have Bose–Einstein statistics, and the structure is frozen at every temperature. Anharmonicity, the long free paths of sound waves, any electrons' heat and a film's interfaces are left out.", "known_error": "It usually reads low, and it failed its check on changes. For about 35 chalcogenide glasses and films at room temperature, it gave a median of about 0.75 of the measured value, and 0.6 to 1.15 for eight in ten. Most bulk selenides read about 0.7, as did Ge₂Sb₂Te₅, the best-measured film, while one laboratory's films and two Te-rich glasses mostly read high. It followed the changes among bulk Ge–Ga–Se glasses, but among like tellurides it did worse than assuming none. Other temperatures are unchecked, and many such glasses soften or crystallise below 600 K.", "at_300_k_w_per_m_k": 0.199, "along_x_y_and_z_at_300_k_w_per_m_k": [0.202, 0.19, 0.205], "by_temperature_w_per_m_k": {"100 K": 0.179, "150 K": 0.19, "200 K": 0.195, "250 K": 0.198, "300 K": 0.199, "400 K": 0.2, "500 K": 0.201, "600 K": 0.201}}, "run_times": ["r²SCAN+rVV10 relaxation, perturbation theory and Allen–Feldman sums in our DFT code (97 atoms): 797 s on 16 vCPUs (AMD EPYC)."]}